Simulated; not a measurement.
{"molecule": "SiCl2(NEt2)", "what": "The cross section and rate for the ionisation of dichloro(diethylamido)silicon by electrons, with its polarisability, in the gas", "formula": "C4H10Cl2NSi", "ligands": {"NEt2": "diethylamido"}, "about": "Each species is calculated as one molecule in vacuum, in its lowest form found. Molecules are chosen to fill series, and some have never been made.", "series": ["The ions of MCl2(NEt2), in the gas", "The ions of Si(NEt2)X2, in the gas", "The ions of SiCl2X, in the gas", "The ions of SiClₙ(NEt2), in the gas"], "method": {"structure": "The lowest form found of the neutral, a doublet, from starts that the learned potential OrbMol-v2 proposed. It was relaxed in ωB97X-D3(BJ), in PySCF.", "cross_section": "The binary-encounter-Bethe (BEB) model of Kim and Rudd (Phys. Rev. A 50, 3954), a formula with no fitted constant, on the binding and kinetic energies of Hartree–Fock orbitals from PySCF 2.15.1. Those are in def2-TZVP. The level with the largest share (94%) of the orbital that ωB97X-D3(BJ)'s ion lacks is moved to ωB97M-V's vertical ionisation energy, as is any that lies above that, and the others keep Hartree–Fock's energies, which are often too deep. The rates depend strongly on those levels, so they're rougher than the peak. It's the total over all the ions that a collision gives, but leaves out excitation followed by autoionisation. Orbitals of like energies are listed together. Atoms beyond Ne have that basis uncontracted, and SBKJC core potentials, after Huo and Kim (Chem. Phys. Lett. 319, 576). Ionisation from those cores is left out.", "on_G₀W₀'s_levels": "The same sum, on ωB97X-D3(BJ)'s orbitals in that basis, with their binding energies from PySCF's G₀W₀ (density-fitted, by analytic continuation), and with no level moved. Each estimates a band of the photoelectron spectrum, without spin–orbit coupling, though beyond about 20 eV a real band often breaks up into satellites. Levels that DFT puts deeper than 40 eV only keep DFT's energies, and are marked so. A level's make-up is Löwdin's, in the free atoms' orbitals. Each spin has levels of its own, which only roughly stand for the ion's multiplets.", "dipole_and_polarisability": "ωB97M-V without its VV10 term, in PySCF, with all electrons in x2c-TZVPPall and diffuse functions. The polarisability is the electronic part alone, from the dipole in small static fields."}, "checks_against_measurements": ["On 13 measured peak cross sections of main-group molecules (etchants, CO2 and halides of Si, Ga, Ge and Sn), BEB on Hartree–Fock's levels is off by a mean of 1.54 Å² (20.6%), and it misses the limits that were set beforehand (20% in values, 50% in their differences, and 85% of those with the right sign). Its mean signed error is -9.8%, and its largest is 3.71 Å². Its differences between related molecules are 38% off, and 10 of the 11 that are clearly not zero have the right sign. On those 13, BEB on G₀W₀'s levels is off by 22.7%, and misses the limits too. On 7 more (alcohols, oxides of nitrogen and C2H2), which are too few to judge, the two are off by 12.5% and 20.6%, or 16.1% and 19.5% with a rough value for SiMe4.", "The rates, and the cross sections away from the peak, aren't checked.", "On 240 measured photoelectron bands up to 20 eV, of 50 small closed-shell molecules with no metal (matched in order), G₀W₀ is off by a mean of 0.24 eV (1.6%) and at most 1.0 eV, which passes the limit of 3% that was set beforehand. On 58 measured first bands of closed shells, many with heavy atoms, G₀W₀ is off by a mean of 0.15 eV (1.3%) and at most 0.5 eV, which passes the limit of 3% that was set beforehand. Radicals' aren't checked.", "On 16 measured polarisabilities (of hydrides, halides, three metallocenes and OsO4), ωB97M-V is off by a mean of 0.31 Å³ (3.6%), which passes the limit of 6% that was set beforehand, as do its trends. It had no case like this one, so this counts as unchecked."], "vertical_ionisation_energy_eV": {"ωB97M-V": 7.55, "PBE0-D3(BJ)": 7.62, "r²SCAN-D4": 7.54, "B2GP-PLYP-D3(BJ)": 7.52, "CCSD(T)": 7.52}, "Hartree–Fock_orbitals_[binding_eV,kinetic_eV,electrons]": [[8.9, 28.9, 1, "moved to the ionisation energy"], [10.1, 40.8, 1], [11.0, 36.3, 1], [12.3, 24.9, 2], [12.7, 24.5, 2], [12.9, 27.9, 2], [13.3, 23.4, 1], [13.3, 27.6, 2], [13.5, 30.0, 2], [13.9, 23.0, 1], [14.1, 28.7, 2], [14.3, 33.3, 2], [14.6, 24.5, 1], [14.7, 27.8, 2], [14.9, 23.8, 1], [15.7, 29.8, 4], [16.4, 28.3, 2], [17.0, 21.6, 1], [17.5, 20.9, 1], [17.8, 28.8, 2], [19.2, 26.9, 2], [22.2, 34.3, 2], [23.7, 35.0, 2], [26.7, 38.0, 2], [28.2, 36.2, 2], [29.5, 15.0, 2], [30.1, 14.3, 2], [33.3, 44.4, 2], [306.1, 435.9, 8], [423.4, 601.8, 2]], "BEB_cross_section_Å²": {"8 eV": 0.0604, "10 eV": 0.342, "12 eV": 0.744, "15 eV": 2.4, "20 eV": 7.12, "30 eV": 14.1, "50 eV": 20.0, "70 eV": 21.2, "100 eV": 20.6, "200 eV": 16.2, "500 eV": 9.4, "1000 eV": 5.67}, "its_peak": {"eV": 74, "Å²": 21.2}, "BEB_rate_coefficient_for_Maxwellian_electrons_m³_per_s": {"kT = 2 eV": {"value": 5.5e-16, "with_the_methods'_highest_and_lowest_ionisation_energies": [5.3e-16, 5.6e-16]}, "kT = 3 eV": {"value": 4e-15, "with_the_methods'_highest_and_lowest_ionisation_energies": [3.9e-15, 4e-15]}, "kT = 5 eV": {"value": 2.6e-14, "with_the_methods'_highest_and_lowest_ionisation_energies": [2.6e-14, 2.6e-14]}, "kT = 10 eV": {"value": 1.4e-13, "with_the_methods'_highest_and_lowest_ionisation_energies": [1.4e-13, 1.4e-13]}}, "on_G₀W₀'s_levels": {"G₀W₀_levels_[binding_eV,kinetic_eV,electrons,make-up]": [[8.0, 28.8, 1, "26% Si 3p, 23% N 2p"], [9.2, 40.9, 1, "59% N 2p"], [9.9, 37.9, 1, "45% N 2p"], [11.6, 25.2, 2, "94% Cl 3p"], [11.9, 24.9, 2, "88% Cl 3p"], [12.1, 28.9, 2, "60% Cl 3p"], [12.5, 27.1, 3, "40% Cl 3p, 28% C 2p"], [12.8, 26.8, 1, "40% Cl 3p, 25% C 2p"], [12.8, 29.7, 1, "38% C 2p, 34% H 1s"], [13.0, 23.4, 1, "60% Cl 3p"], [13.4, 29.5, 2, "44% C 2p, 34% H 1s"], [13.4, 34.0, 2, "72% C 2p"], [13.8, 24.2, 2, "68% Cl 3p"], [13.9, 28.3, 2, "44% C 2p, 32% H 1s"], [14.7, 30.5, 4, "52% C 2p"], [15.2, 28.7, 2, "60% C 2p, 22% H 1s"], [15.9, 21.4, 1, "34% Cl 3p, 31% C 2p"], [16.2, 21.2, 1, "31% C 2p, 31% Cl 3p"], [16.5, 29.4, 2, "52% C 2p, 22% N 2p"], [17.6, 27.8, 2, "36% C 2p"], [19.9, 34.4, 2, "26% H 1s, 23% C 2s"], [21.2, 36.0, 2, "36% C 2s, 30% H 1s"], [23.4, 39.0, 2, "42% C 2s, 26% H 1s"], [24.7, 37.2, 2, "57% C 2s, 24% H 1s"], [24.9, 15.2, 2, "84% Cl 3s"], [25.5, 14.6, 2, "77% Cl 3s"], [28.3, 44.7, 2, "42% N 2s, 26% C 2s"], [280.1, 435.5, 8, "99% C 1s", "DFT's"], [392.4, 601.4, 2, "100% N 1s", "DFT's"]], "BEB_cross_section_Å²": {"8 eV": 0.00298, "10 eV": 0.308, "12 eV": 0.857, "15 eV": 3.34, "20 eV": 8.88, "30 eV": 16.7, "50 eV": 22.9, "70 eV": 23.9, "100 eV": 23.0, "200 eV": 17.9, "500 eV": 10.3, "1000 eV": 6.19}, "its_peak": {"eV": 70, "Å²": 23.9}, "BEB_rate_coefficient_for_Maxwellian_electrons_m³_per_s": {"kT = 2 eV": 6.3e-16, "kT = 3 eV": 4.9e-15, "kT = 5 eV": 3.2e-14, "kT = 10 eV": 1.7e-13}, "agreement": "Its first level, at 7.97 eV, is 6% above ωB97M-V's vertical ionisation energy. Its peak is 13% above that on Hartree–Fock's levels, and its rate at kT = 3 eV is 23% above theirs."}, "in_ωB97M-V": {"dipole_moment_D": 3.1, "mean_polarisability_Å³": 17.3}, "atoms_in_ωB97X-D3(BJ)_Å": "Si 0.000 0.000 0.000; Cl 1.369 0.231 1.527; Cl 0.771 -1.310 -1.404; C -2.459 -2.821 -0.065; C -2.401 -1.307 -0.245; N -1.422 -0.679 0.650; C -1.896 -0.395 2.006; C -2.669 0.918 2.118; H -1.484 -3.270 -0.306; H -2.715 -3.093 0.971; H -3.221 -3.260 -0.728; H -2.138 -1.070 -1.288; H -3.393 -0.855 -0.071; H -2.529 -1.240 2.326; H -1.032 -0.382 2.686; H -3.528 0.939 1.429; H -2.016 1.771 1.873; H -3.050 1.061 3.142", "run_times": ["ωB97X-D3(BJ) relaxations of a neutral species, with its vibrations, and its single points in four functionals and with spin–orbit coupling, and its ions at that structure, its Hartree–Fock orbitals and its dipole in small fields, in PySCF (18 atoms): 1,181 s on 8 vCPUs (AMD EPYC).", "ωB97X-D3(BJ) single points of a neutral and its cation, with the neutral's Hartree–Fock orbitals and G0W0 levels, in PySCF (18 atoms): 286 s on 8 vCPUs (AMD EPYC)."]}